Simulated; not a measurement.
{"formula": "Ba2Pt3CuGe4", "space_group": "P-4m2", "property": "plasma frequency and Fermi velocity", "method": {"name": "r²SCAN", "program": "The DFT code and BoltzTraP2 26.3.1", "known_error": "In our tests on 28 metals, its plasma frequencies missed the measured ones by 13% in the median and were mostly too high, most of all in the magnets Fe and FeSn, at 1.7 and 2.6 times the measured."}, "notes": ["BoltzTraP2 interpolated the bands from 605 irreducible k-points. The sums over the Fermi surface are at 300 K, without spin–orbit coupling. The plasma frequency is Drude's, unscreened. All electrons are taken to have one mean free path λ, which isn't calculated. Correlations that make electrons heavier are left out."], "structure": {"cell": {"a": 4.526, "c": 10.101}, "sites": [["Ba", "2g", 0, 0.5, 0.2499], ["Pt", "1a", 0, 0, 0], ["Pt", "2g", 0, 0.5, 0.6197], ["Cu", "1b", 0.5, 0.5, 0], ["Ge", "1c", 0.5, 0.5, 0.5], ["Ge", "1d", 0, 0, 0.5], ["Ge", "2g", 0, 0.5, 0.8809]], "relaxed_in": "r²SCAN", "starting_structure": "a calculated one from the Alexandria database"}, "values": {"plasma_frequency_eV": 4.3, "rms_fermi_velocity_1e5_m_per_s": 5.37, "resistivity_times_mean_free_path_1e-16_ohm_m2": 15.3, "lowest_plasma_frequency_eV": 3.25, "highest_plasma_frequency_eV": 4.74, "resistivity_times_mean_free_path_along_best_axis_1e-16_ohm_m2": 12.3, "resistivity_times_mean_free_path_along_worst_axis_1e-16_ohm_m2": 30.1}, "ground_state": {"method": "r²SCAN", "program": "dft", "energy_above_hull_meV_per_atom": 55, "magnetic_order": "none"}, "notes_on_the_results": {"notes": ["The plasma frequency is 4.74 eV in the ab plane and 3.25 along c, with a root mean square of 4.30. On their own k-mesh, these sums have 0.51 states per eV and atom at the Fermi level.", "The resistivity times λ is 12.3 × 10⁻¹⁶ Ω m² in the ab plane and 30.1 along c, with a harmonic mean of 15.3."]}, "run_times": {"this_property": ["r²SCAN single point with band energies (10 atoms, 216 k-points, bands at 50 k-points): 28 s on 4 vCPUs (AMD EPYC).", "r²SCAN single point with band energies, 6 runs (10 atoms, 216 k-points): from 19 s (bands at 105 k-points) to 41 s (bands at 320 k-points) on 16 vCPUs (AMD EPYC), summing to 3.3 min.", "BoltzTraP2, band interpolation and Boltzmann transport, 4 runs (10 atoms, 7 bands): from 5 s (50 irreducible k-points) to 8 s (605 irreducible k-points) on 4 vCPUs (AMD EPYC), summing to 24 s.", "Together these used 56 vCPU-minutes."]}}